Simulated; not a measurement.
{"formula": "C20H14Br2", "space_group": "P2_1/c", "property": "band gap", "method": {"name": "HSE06, without phonons or spin–orbit coupling, but for the values that name the coupling", "program": "dft", "known_error": ""}, "notes": ["HSE06's band edges were sought on its k-mesh, at points where the ground state's bands lie at or near their edges, and where its own levels pointed to a narrower gap. So a place that symmetry doesn't fix is usually taken from those bands, and is only rough.", "Coordinates of k are in the reciprocal axes of the conventional cell."], "structure": {"cell": {"a": 4.714, "b": 20.944, "c": 8.691, "beta": 121.98}, "sites": [["C", "4e", 0.014, 0.0786, 0.3944], ["C", "4e", 0.0715, 0.0266, 0.32], ["C", "4e", 0.1856, 0.5847, 0.6524], ["C", "4e", 0.2158, 0.1517, 0.6548], ["C", "4e", 0.2359, 0.6375, 0.5749], ["C", "4e", 0.2671, 0.0982, 0.5736], ["C", "4e", 0.3061, 0.6152, 0.2089], ["C", "4e", 0.3732, 0.5091, 0.9117], ["C", "4e", 0.4271, 0.5636, 0.8286], ["C", "4e", 0.4616, 0.1706, 0.8258], ["H", "4e", -0.017, 0.178, 0.5824], ["H", "4e", 0.0497, 0.0596, 0.9261], ["H", "4e", 0.0444, 0.6531, 0.4403], ["H", "4e", 0.1247, 0.5126, 0.3154], ["H", "4e", 0.263, 0.6649, 0.2291], ["H", "4e", 0.4395, 0.616, 0.1375], ["H", "4e", 0.4696, 0.5938, 0.342], ["Br", "4e", 0.3864, 0.2431, 0.9313]], "relaxed_in": "r²SCAN+rVV10", "starting_structure": "a measured one from the Crystallography Open Database"}, "values": {"band_gap_eV": 3.11, "gap_type": "indirect, but nearly direct", "valence_top_at": "near k = (0.49, 0, −0.41)", "conduction_bottom_at": "Γ", "least_direct_gap_eV": 3.12, "least_direct_gap_at": "zone-boundary point k = (0.5, 0.5, −0.5)", "band_gap_with_spin_orbit_eV": 3.11}, "ground_state": {"method": "r²SCAN+rVV10", "program": "dft", "energy_above_hull_meV_per_atom": 124, "band_gap_eV": 2.55, "magnetic_order": "none"}, "notes_on_the_results": {"notes": ["Spin–orbit coupling doesn't change the gap in r²SCAN on this structure, and so is taken not to change HSE06's."]}, "run_times": {"this_property": ["HSE06 single point with band energies (72 atoms, 12 k-points, bands at 8 k-points): 33 s on 32 vCPUs (Intel Xeon).", "r²SCAN single point, 2 runs (72 atoms): 9 s (18 k-points) and 29 s (56 k-points) on 16 vCPUs (Intel Xeon).", "r²SCAN single point with band energies, 3 runs (72 atoms, 18 k-points): from 19 s (bands at 41 k-points) to 47 s (bands at 52 k-points) on 16 vCPUs (Intel Xeon), summing to 1.7 min.", "r²SCAN+SOC single point with band energies (72 atoms, 18 k-points, with a search for the band edges over many further k-points): 36 s on 16 vCPUs (Intel Xeon).", "Together these used 64 vCPU-minutes.", "Of these, the runs added for a study of the band edges with spin–orbit coupling (methods run: r²SCAN, r²SCAN+SOC) used 47 vCPU-minutes.", "A calculation may also rest on runs that weren't added for it."]}}